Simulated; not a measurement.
{"formula": "V5Ga3", "space_group": "I4/mcm", "property": "magnetic ordering temperature, exchange couplings and magnons", "method": {"name": "r²SCAN linear response, with a classical Monte Carlo", "program": "The DFT code and UppASD 6.0.2"}, "notes": ["The spins are turned slightly, with all the electrons free to relax, and the energy is mapped on E = −Σ J e·e over pairs of unit vectors, so a positive J favours parallel spins.", "The Curie–Weiss temperature is much rougher than an ordering temperature, and can have the wrong sign where couplings compete.", "A coupling's neighbours are the number of such pairs that an atom of its first site has, on average.", "An element's sites are numbered as they come in the structure.", "The remaining notes are on the crystal's structure and ground state.", "r²SCAN can give a metal moments that are too large, or that the real one lacks, and can choose the wrong order."], "caution": "Some of these results are doubtful; see the notes after them.", "values": {"neel_temperature_K": 580, "mean_field_temperature_K": 950, "curie_weiss_temperature_K": -1410, "model_keeps_the_order": true, "magnon_bandwidth_meV": 477, "fastest_magnon_speed_km_per_s": 170, "mean_spins_with_what_they_induce_μB": {"V1": 0.49, "V2": 1.38}, "chief_couplings": [{"pair": "V1–V1", "distance_Å": 2.38, "neighbours": 2, "spins": "opposed", "J_meV": -16.7}, {"pair": "V2–V2", "distance_Å": 2.73, "neighbours": 1, "spins": "opposed", "J_meV": -44.5}, {"pair": "V2–V2", "distance_Å": 2.79, "neighbours": 2, "spins": "opposed", "J_meV": -81.3}, {"pair": "V2–V2", "distance_Å": 3.17, "neighbours": 2, "spins": "opposed", "J_meV": -19.7}, {"pair": "V2–V2", "distance_Å": 3.29, "neighbours": 2, "spins": "parallel", "J_meV": -30.1}, {"pair": "V2–V2", "distance_Å": 4.19, "neighbours": 2, "spins": "parallel", "J_meV": 7.1}, {"pair": "V2–V2", "distance_Å": 4.79, "neighbours": 1, "spins": "opposed", "J_meV": -12.3}, {"pair": "V2–V2", "distance_Å": 4.79, "neighbours": 2, "spins": "opposed", "J_meV": -3.0}, {"pair": "V1–V2", "distance_Å": 3.0, "neighbours": 8, "spins": "half opposed", "J_meV": -12.7}]}, "structure": {"cell": {"a": 9.737, "c": 4.762}, "sites": [["V", "4b", 0, 0.5, 0.25], ["V", "16k", 0.0747, 0.2272, 0], ["Ga", "4a", 0, 0, 0.25], ["Ga", "8h", 0.1669, 0.6669, 0]], "relaxed_in": "r²SCAN", "starting_structure": "a calculated one from the Alexandria database"}, "ground_state": {"method": "r²SCAN", "program": "dft", "energy_above_hull_meV_per_atom": 9, "magnetic_order": "antiferromagnetic"}, "notes_on_the_results": {"notes": ["In this calculation it is a metal.", "All of one atom's couplings add up to: V1 +44.9, V2 +243 meV. In such a sum each counts as positive where it favours this order. The model fades them out between 12 and 24 Å, and each sum is of the faded ones, though the chief couplings are given whole. Pairs that the crystal's symmetry relates have different couplings in this order, which no Heisenberg model on a rigid lattice would give. The couplings are therefore averaged, and then add up to: V1 +53.4, V2 +246 meV. In the model, parallel spins lie 273 meV per spin above this order, with the structure held.", "This order isn't quite stable in the model, but cooling it in UppASD finds nothing that is lower by a thousandth of its energy. That is for the averaged couplings. With those that were calculated, a small turn lowers this order's energy. But the DFT code, with all the couplings that its k-mesh gives and none faded out, warned that the order is unstable. So it is doubtful that the order holds, though the model keeps it.", "Couplings that oppose this order cancel 37% of those that favour it. The Monte Carlo's figure is sensitive to errors in that share.", "The magnons are from linear spin-wave theory without anisotropy. The lowest branch's long waves travel at up to 130 km/s. Another branch, with little or no gap, reaches 170 km/s, by the same theory in our own scripts. The second is taken as the magnons' speed. The higher magnons would be broadened by the electrons' spin flips.", "The response is on a k-mesh of 375 points, with a smearing of 0.1 eV.", "A metal's distant couplings converge slowly. In our test on 142 metals of up to 16 atoms, by the force theorem, a k-mesh 1.5 times as fine, with the couplings faded out by 36 Å, changed the mean-field temperature by a median 1%. It changed those stiffnesses and magnon speeds that we would give as values by a median 3%, and one in ten by over 14%, and it reversed the order's stability against small turns in 9 of the metals.", "The remaining notes are on the crystal's structure and ground state.", "The crystal's relaxation began in space group C2/m with 16 atoms in the primitive cell, and ended within 0.03 Å of the higher symmetry of space group I4/mcm."]}, "run_times": {"this_property": ["r²SCAN single point (16 atoms, 80 k-points, spin-polarised, light settings): 20 s on 16 vCPUs (AMD EPYC).", "r²SCAN single point with exchange couplings (16 atoms, 375 k-points, spin-polarised): 16 min on 60 vCPUs (Intel Xeon).", "UppASD, classical Heisenberg Monte Carlo temperature scan with the model's ground state and spin waves (10 spins and 12,936 couplings per cell, supercells of some thousands of spins): 6.2 min on 4 vCPUs (AMD EPYC).", "Together these used 17 vCPU-hours."]}}